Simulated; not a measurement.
{"formula": "Ba2Cu2PtO6", "space_group": "Cm", "property": "relaxed structure and formation energy", "method": {"name": "r²SCAN+U (U = 3 eV on Cu)", "program": "dft", "known_error": "On oxides, oxysalts and halides of mono- and divalent Cu in our tests, each left out of the fit of its elements' energies, it missed measured formation enthalpies by 0.02 eV per atom on average. Its competing phases and elements may have used any of our builds. Put on one zero, their energies agreed within 0.13 meV per atom in nine of ten, but about one magnetic run in fifty ended in another state."}, "notes": ["A learned potential took the relaxation's first steps, and DFT finished it. No distortion of lower symmetry was looked for, except any that an order of spins or orbitals brings, so the crystal may be unstable against one.", "The values with spin–orbit coupling rest on a further run, with no atom moved and the spins started along c. All the others leave it out.", "The hull is built from a list of measured and predicted phases of these elements, in the same method. Most of those were relaxed by a learned potential and then loosely by DFT, which in a few left the potential's cell as it was.", "The energies of the metals with a U, and of O₂, F₂ and Cl₂, each have a shift that is fitted to measured formation enthalpies.", "A label such as Ba1 counts that element's sites, in the structure's order.", "The crystal's structure is within 0.1 Å of space group C2/m.", "The formation energy is relative to bcc Ba, Cu's fitted energy, fcc Pt and O₂'s fitted energy.", "Our list of phases has no other structure of this formula, so none was compared.", "Its gap is called direct or indirect in the zone of the magnetic cell, which is twice as large as the crystal's primitive cell and folds its bands.", "In our tests on ten oxides and oxychlorides of divalent Cu, the gap in r²SCAN with a U missed measured ones by 0.4 eV on average, and was from 1.0 too narrow to 0.4 too wide.", "With spin–orbit coupling a gap in r²SCAN+U is usually too narrow, so it needn't be nearer the real one than the gap without.", "r²SCAN+U can choose the wrong magnetic order, or give one to a crystal that really has none.", "Where Cu is beyond divalent, the gap and the moments can be false: r²SCAN with a U gave both to LaCuO₃, whose films are paramagnetic metals (Wang et al., arXiv:2504.07369, 2025).", "With a U, an order of the d orbitals can distort a crystal far more than it really does."], "caution": "Some of these results are doubtful; see the notes after them.", "values": {"formation_energy_eV_per_atom": -1.568, "energy_above_hull_meV_per_atom": 121, "band_gap_eV": 0.73, "gap_is_direct": true, "least_direct_gap_eV": 0.73, "density_g_per_cm3": 7.26, "volume_Å3_per_atom": 14.41, "magnetic_order": "antiferromagnetic", "kind_of_order_is_decided_in_this_method": true, "net_moment_μB_per_formula_unit": 0.0, "formation_energy_with_spin_orbit_eV_per_atom": -1.578, "band_gap_with_spin_orbit_eV": 0.57, "dimensions_of_bonding": 3, "is_polar": false, "nearest_neighbours_Å": {"Cu–O": 1.83, "Pt–O": 2.0, "Ba–O": 2.68}, "neighbours": {"Ba1 and Ba2": "9 O at 2.68 to 3.01 Å [1 more O at 3.44 to 3.51 Å]", "Cu1 and Cu2": "3 O at 1.83 to 1.86 Å and 1 Cu at 2.89 Å [CuO₃ trigonal plane]", "Pt": "6 O (3 at 2.00, 2 at 2.02 and 1 at 2.04 Å) [PtO₆ octahedron, angles 82 to 99°]", "O1, O2, O3 and O4": "1 Cu at 1.83 to 1.86 Å, 1 Pt at 2.00 to 2.04 Å (Cu–O–Pt 134 to 144°) and 3 Ba at 2.68 to 3.01 Å"}, "shortest_distances_of_other_pairs_Å": {"Ba–Cu": 3.03, "Ba–Pt": 3.55, "Cu–Pt": 3.56, "Ba–Ba": 3.8}, "lowest_mixture_of_other_formulas": [{"formula": "Ba3CuPtO6", "space_group": "C2/c", "share_of_atoms": 0.5, "formation_energy_eV_per_atom": -2.106, "structure_is_by_analogy": true}, {"formula": "CuO", "space_group": "C2/c", "share_of_atoms": 0.273, "formation_energy_eV_per_atom": -0.813, "structure_is_from": "the Materials Project"}, {"formula": "BaPtO3", "space_group": "P6_3cm", "share_of_atoms": 0.227, "formation_energy_eV_per_atom": -1.827, "structure_is_by_analogy": true}], "energy_above_that_mixture_meV_per_atom": 121}, "structure": {"cell": {"a": 10.114, "b": 5.859, "c": 6.235, "beta": 120.88}, "sites": [["Ba", "2a", 0, 0, 0], ["Ba", "2a", 0.4375, 0, 0.3269], ["Cu", "2a", 0.6322, 0, 0.8928], ["Cu", "2a", 0.8057, 0, 0.4331], ["Pt", "2a", 0.2211, 0, 0.6635], ["O", "2a", 0.4498, 0, 0.8884], ["O", "2a", 0.9881, 0, 0.4278], ["O", "4b", 0.2129, 0.2255, 0.4152], ["O", "4b", 0.2338, 0.2298, 0.9159]], "relaxed_in": "r²SCAN+U (U = 3 eV on Cu)", "before_relaxation": {"source": "a calculated one from the Alexandria database", "space_group": "R-3m", "cell": {"a": 5.914, "c": 16.3}, "sites": [["Ba", "6c", 0, 0, 0.221], ["Cu", "6c", 0, 0, 0.4106], ["Pt", "3a", 0, 0, 0], ["O", "18h", 0.1517, 0.8483, 0.0813]]}}, "notes_on_the_results": {"notes": ["The crystal's relaxation began in space group R-3m with 11 atoms in the primitive cell, and didn't keep that symmetry.", "Through its 9 O, each Ba shares faces with 3 Ba and 1 Pt, edges with 3 Cu and 3 Pt, and corners with 6 Ba and 3 Cu. Through its 3 O, each Cu shares edges with 3 Ba, and corners with 3 Ba and 3 Pt. Through its 6 O, Pt shares faces with 2 Ba, edges with 6 Ba, and corners with 6 Cu.", "Occupations of the d shells' natural orbitals, out of 1 for each spin, with U = 3 eV on Cu: Cu1, majority 1.00 × 2, 0.99 × 2, 0.97 and minority 1.00, 0.99 × 2, 0.96, 0.55; Cu2, majority 1.00 × 2, 0.99 × 2, 0.97 and minority 0.99 × 2, 0.98, 0.96, 0.54.", "The electrons with a U may settle in several states, and this is the lowest that a search found in this cell. The orbitals with a U have less symmetry than the starting structure, and the atoms were free to follow."]}, "run_times": {"relaxation_and_ground_state": ["The learned potential PET-MAD, first guess at the structure, which DFT may not use (11 atoms): 10 s on 4 vCPUs (AMD EPYC).", "r²SCAN+U single point, 14 runs: from 9 s to 30 s (both of those: 11 atoms, 4×4×4 k-mesh, spin-polarised) on 4 vCPUs (AMD EPYC), summing to 4.6 min.", "r²SCAN+U single point, 13 runs (spin-polarised): from 12 s (22 atoms, 64 k-points, light settings) to 2.0 min (44 atoms, 50 k-points, light settings) on 16 vCPUs (AMD EPYC), summing to 6.5 min.", "r²SCAN+U search for the lowest filling of the orbitals, 3 runs (spin-polarised, light settings): from 16 s (22 atoms, 15 k-points) to 3.6 min (11 atoms, 16 k-points) on 4 vCPUs (AMD EPYC), summing to 4.9 min.", "r²SCAN+U relaxation, 5 runs (spin-polarised): from 24 s (11 atoms, 5×5×5 k-mesh, 5 steps) to 54 s (22 atoms, 144 k-points, 6 steps) on 16 vCPUs (AMD EPYC), summing to 3.0 min.", "r²SCAN+U single point with band energies, 3 runs (22 atoms, spin-polarised): from 17 s (48 k-points, bands at 14 k-points) to 1.8 min (144 k-points, bands at 150 k-points) on 16 vCPUs (AMD EPYC), summing to 2.7 min.", "r²SCAN+U+SOC single point with band energies, 2 runs (22 atoms, 48 k-points): 49 s (bands at 14 k-points) and 68 s (with a search for the band edges over many further k-points) on 16 vCPUs (AMD EPYC).", "Together these used 4.4 vCPU-hours."]}}